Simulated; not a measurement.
{"formula": "Y3Mg2Cu3", "space_group": "P6_3/mcm", "property": "relaxed structure and formation energy", "method": {"name": "r²SCAN", "program": "dft", "known_error": "On alloys and other crystals with few anions or none in our tests, it missed measured formation enthalpies by 0.05 eV per atom and volumes by 1.5% on average. Its competing phases and elements may have used any of our builds. Put on one zero, their energies agreed within 0.13 meV per atom in nine of ten, but about one magnetic run in fifty ended in another state."}, "notes": ["A learned potential took the relaxation's first steps, and DFT finished it. No distortion of lower symmetry was looked for, except any that an order of spins or orbitals brings, so the crystal may be unstable against one.", "The hull is built from a list of measured and predicted phases of these elements, in the same method. Most of those were relaxed by a learned potential and then loosely by DFT, which in a few left the potential's cell as it was.", "In our tests the cohesive energies of 22 transition metals missed by 0.4 eV per atom on average, and a compound carries its elements' errors in proportion.", "The states at the Fermi level are averaged over about 0.1 eV.", "The formation energy is relative to hcp Y (ferromagnetic in r²SCAN, unlike the real metal; the moments lower that metal by about 40 meV per Y atom), hcp Mg and fcc Cu.", "Our list of phases has no other structure of this formula, so none was compared."], "caution": "Some of these results are doubtful; see the notes after them.", "structure": {"cell": {"a": 8.324, "c": 5.671}, "sites": [["Y", "6g", 0.267, 0, 0.25], ["Mg", "4d", "1/3", "2/3", 0], ["Cu", "6g", 0.6051, 0, 0.25]], "relaxed_in": "r²SCAN", "before_relaxation": {"source": "a calculated one from the Alexandria database", "space_group": "P6_3/mcm", "cell": {"a": 8.337, "c": 5.71}, "sites": [["Y", "6g", 0.2628, 0, 0.25], ["Mg", "4d", "1/3", "2/3", 0], ["Cu", "6g", 0.6045, 0, 0.25]]}}, "values": {"formation_energy_eV_per_atom": -0.192, "energy_above_hull_meV_per_atom": 30, "cohesive_energy_eV_per_atom": 3.63, "band_gap_eV": 0.0, "states_at_fermi_level_per_eV_per_atom": 0.68, "unenhanced_sommerfeld_coefficient_mJ_per_K2_per_mol_of_atoms": 1.59, "density_g_per_cm3": 4.94, "volume_Å3_per_atom": 21.27, "magnetic_order": "ferromagnetic", "kind_of_order_is_decided_in_this_method": false, "net_moment_μB_per_formula_unit": 0.31, "dimensions_of_bonding": 3, "is_polar": false, "nearest_neighbours_Å": {"Y–Cu": 2.81, "Mg–Mg": 2.84}, "neighbours": {"Y": "5 Cu (1 at 2.81, 2 at 2.90 and 2 at 3.03 Å), 4 Mg at 3.40 Å and 4 Y at 3.60 Å", "Mg": "2 Mg at 2.84 Å, 6 Cu at 2.92 Å and 6 Y at 3.40 Å", "Cu": "5 Y (1 at 2.81, 2 at 2.90 and 2 at 3.03 Å), 4 Mg at 2.92 Å and 2 Cu at 3.33 Å"}, "lowest_mixture_of_other_formulas": [{"formula": "Y2MgCu2", "space_group": "P4/mbm", "share_of_atoms": 0.863, "formation_energy_eV_per_atom": -0.232, "structure_is_from": "the Materials Project"}, {"formula": "Y5Mg13Cu5", "space_group": "Cmcm", "share_of_atoms": 0.137, "formation_energy_eV_per_atom": -0.157, "structure_is_from": "the Materials Project"}], "energy_above_that_mixture_meV_per_atom": 30}, "notes_on_the_results": {"notes": ["The relaxed crystal is itself among the listed phases, one from Alexandria.", "The magnetic order is undecided, since the lowest states are too close to rank with confidence. DFT often gives a metal weak moments that the real one lacks, so this one's may not be real."]}, "run_times": {"relaxation_and_ground_state": ["The learned potential PET-MAD, first guess at the structure, which DFT may not use (16 atoms): 12 s on 4 vCPUs (AMD EPYC).", "r²SCAN single point, 14 runs: from 16 s (16 atoms, 150 k-points, light settings) to 4.4 min (16 atoms, 150 k-points, spin-polarised, light settings) on 4 vCPUs (Intel Xeon), summing to 22 min.", "r²SCAN relaxation (16 atoms, 175 k-points, 6 steps): 42 s on 16 vCPUs (Intel Xeon).", "r²SCAN single point with band energies (16 atoms, 324 k-points, bands at 78 k-points, spin-polarised): 2.3 min on 4 vCPUs (Intel Xeon 6975P-C).", "Together these used 1.8 vCPU-hours."]}}